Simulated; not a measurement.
{"material": "YNi₅ on 3C-SiC(001)", "family": "contacts to silicon carbide", "design": {"semiconductor": "3C-SiC", "face": "(001)", "contact": "YNi5"}, "name": "YNi₅ on 3C-SiC(001)", "semiconductor": "3C-SiC", "semiconductor_face": "(001)", "contact": "YNi5", "contact_structure": "relaxed from COD 1537724", "contact_space_group": "P6/mmm", "spin": "collinear, started from parallel moments", "terminating_element": null, "segregated_element": null, "method": "Periodic cells of alternating semiconductor and contact, each with two interfaces and its own orientation of the contact, which takes the strain. The learned potential PET-MAD chose each cell's endings and arrangement. Our DFT code then relaxed all but the semiconductor's middle in r²SCAN (PAW, 480 eV). A barrier joins r²SCAN's Fermi level to the bulk's HSE06 band edges through the electrostatic potential in that middle, with spin–orbit coupling in the valence edge. It and the interface energy are means of the cell's two interfaces. The interface energy is against the bulk semiconductor and the strained contact, whose strain energy is r²SCAN's, at the chemical potentials given, which are in the middle of any range that is left free, and against the pure element for any added atoms. What any stress in that crystal adds to their difference is taken out. The comparison with measurements doesn't test that strain energy. The interface energy with no reservoir has each cell at the potentials that favour it least, of those that the two crystals allow. A relaxation has settled once its forces are under 0.12 eV/Å and the next step promises under 0.03 eV, or once they are under 0.35 eV/Å and two steps have gained under 0.03 eV.", "check_against_measurements": {"summary": "This method failed its comparison with measurements on such contacts. Against 8 published barriers of cleanly laid or reacted contacts on bare 6H-SiC, it was 0.39 eV off (root mean square), and 0.18 eV too high on average. Seven more, on oxygen-covered 3C-SiC, were 0.71 eV too low. Over all 15, the difference between two contacts was 0.51 eV off, which is worse than the 0.41 eV of predicting none, and had the right sign in only 12 of 23 pairs that differ by 0.2 eV or more. Most compounds, and interface energies, are unchecked. The calculated gaps are 0.11 to 0.14 eV under the measured ones in Hara's thesis (Kyoto University). So these values are this method's, and aren't known to be a real contact's.", "properties": {}}, "notes": ["every interface is clean and at 0 K; the search lets the outer 3 to 4 Å of each crystal mix, which for a reactive metal can take up most or all of the contact, as that may be only 11 Å thick", "the search is short and can miss the lowest arrangement, and the barriers have no image lowering or band bending", "the k-mesh is shifted to leave out the zone's centre, so states at a band's very edge aren't sampled; a negative barrier means that the Fermi level lies in the band, and its size is rough", "VASP supplied the band edges' small steps from the k-mesh to the true extrema, and the spin–orbit shift"], "electron_barrier_eV": 0.42, "hole_barrier_eV": 1.8, "hse06_band_gap_eV": 2.22, "interface_energy_J_per_m2": 1.59, "interface_energy_with_no_reservoir_J_per_m2": 1.92, "values_are": "means over the cells", "cells_without_a_result": 0, "barrier_standard_error_eV": 0.16, "barrier_standard_error_is": "from the 0.27 eV by which such a contact's cells usually scatter", "chemical_potentials_against_the_elements_eV": {"Si": -0.36, "C": -0.36, "Y": -0.9, "Ni": -0.18}, "cells": [{"contact_face": "(10-10)", "contact_strains_percent": [2.3, -2.3], "area_angstrom2": 75.8, "formula": "C72Ni59Si80Y12", "electron_barrier_eV": 0.57, "hole_barrier_eV": 1.65, "interface_energy_J_per_m2": 1.61, "rough_electron_barriers_at_the_semiconductors_upper_and_lower_faces_from_the_field_in_its_middle_eV": [0.75, 0.39], "k_mesh": [4, 2, 1], "largest_force_eV_per_angstrom": 0.072, "relaxation_settled": true, "thickest_mixed_layer_angstrom": 0.0, "contact_atoms": 71, "contact_atoms_over_3.6_angstrom_from_the_semiconductors": 45, "structure_from_the_learned_potential": {"lattice_angstrom": [[-6.157, 0.0, 0.0], [-3.079, -12.314, 0.0], [0.378, -1.547, 33.864]], "species": ["Ni", "Y", "Ni", "Ni", "Y", "Y", "Y", "Ni", "Ni", "Ni", "Ni", "Ni", "Ni", "Ni", "Ni", "Ni", "Ni", "Ni", "Ni", "Ni", "Ni", "Ni", "Ni", "Si", "Si", "Si", "Si", "Si", "Si", "Si", "Si", "C", "C", "C", "C", "C", "C", "C", "C", "Si", "Si", "Si", "Si", "Si", "Si", "Si", "Si", "C", "C", "C", "C", "C", "C", "C", "C", "Si", "Si", "Si", "Si", "Si", "Si", "Si", "Si", "C", "C", "C", "C", "C", "C", "C", "C", "Si", "Si", "Si", "Si", "Si", "Si", "Si", "Si", "C", "C", "C", "C", "C", "C", "C", "C", "Si", "Si", "Si", "Si", "Si", "Si", "Si", "Si", "C", "C", "C", "C", "C", "C", "C", "C", "Si", "Si", "Si", "Si", "Si", "Si", "Si", "Si", "C", "C", "C", "C", "C", "C", "C", "C", "Si", "Si", "Si", "Si", "Si", "Si", "Si", "Si", "C", "C", "C", "C", "C", "C", "C", "C", "Si", "Si", "Si", "Si", "Si", "Si", "Si", "Si", "C", "C", "C", "C", "C", "C", "C", "C", "Si", "Si", "Si", "Si", "Si", "Si", "Si", "Si", "C", "C", "C", "C", "C", "C", "C", "C", "Si", "Si", "Si", "Si", "Si", "Si", "Si", "Si", "Ni", "Ni", "Ni", "Ni", "Y", "Y", "Y", "Y", "Ni", "Ni", "Ni", "Ni", "Ni", "Ni", "Ni", "Ni", "Ni", "Ni", "Ni", "Ni", "Ni", "Ni", "Ni", "Ni", "Y", "Y", "Y", "Y", "Ni", "Ni", "Ni", "Ni", "Ni", "Ni", "Ni", "Ni", "Ni", "Ni", "Ni", "Ni", "Ni", "Ni", "Ni", "Ni", "Ni", "Ni", "Ni", "Ni"], "cartesian_positions_angstrom": [[-6.162, -6.148, -14.272], [-3.084, -6.148, -14.229], [-2.448, -3.1, -14.243], [-3.715, -9.206, -14.236], [-1.54, 0.007, -14.129], [-5.362, -3.044, -14.138], [-6.962, -9.256, -14.128], [-7.702, -12.31, -14.085], [-1.202, -4.622, -12.732], [-4.963, -7.678, -12.73], [-3.481, -1.492, -12.404], [-8.844, -10.811, -12.398], [-1.35, -2.28, -12.43], [-4.816, -10.022, -12.424], [-7.086, -6.945, -12.252], [-5.234, -5.355, -12.256], [-6.593, -11.487, -12.052], [-5.729, -0.816, -12.046], [-2.859, -8.458, -12.056], [-3.303, -3.842, -12.055], [-3.081, -6.151, -11.493], [-5.747, -3.151, -11.216], [-6.568, -9.154, -11.203], [-1.527, -4.575, -10.473], [-4.627, -7.73, -10.473], [-4.451, -10.78, -10.425], [-1.709, -1.527, -10.426], [-4.376, -1.498, -10.352], [-7.938, -10.811, -10.354], [-7.845, -7.615, -10.273], [-4.474, -4.687, -10.274], [-1.54, 0.004, -9.316], [-1.555, -3.065, -9.287], [-4.603, -9.24, -9.288], [-7.693, -9.229, -9.262], [-4.623, -3.077, -9.261], [-4.618, 0.004, -9.241], [-4.626, -6.217, -9.235], [-1.534, -6.087, -9.233], [-0.012, -0.016, -8.182], [-6.145, -12.291, -8.182], [-6.141, -9.237, -8.181], [-6.175, -3.069, -8.18], [-3.073, -3.074, -8.172], [-3.085, -9.232, -8.172], [-6.158, -6.153, -8.153], [-3.08, -6.152, -8.137], [-3.076, -1.528, -7.096], [-3.082, -10.78, -7.098], [-6.156, -7.7, -7.083], [-6.167, -1.541, -7.084], [-6.159, -4.607, -7.083], [-6.147, -10.767, -7.085], [-3.07, -7.7, -7.074], [-3.089, -4.606, -7.074], [-4.619, -1.533, -5.997], [-7.695, -10.776, -5.998], [-1.543, -1.537, -5.988], [-4.614, -10.773, -5.989], [-4.616, -7.696, -5.987], [-1.541, -4.614, -5.987], [-4.624, -4.608, -5.984], [-7.691, -7.702, -5.984], [-7.696, -9.24, -4.902], [-1.539, -6.157, -4.902], [-1.541, -3.077, -4.901], [-4.617, -9.235, -4.901], [-4.619, -6.154, -4.902], [-4.619, -3.07, -4.902], [-4.618, 0.003, -4.906], [-1.54, 0.002, -4.901], [-6.157, -12.314, -3.81], [-6.157, -9.236, -3.81], [-6.157, -6.157, -3.81], [-3.079, -12.314, -3.81], [-3.079, -9.236, -3.81], [-3.079, -6.157, -3.81], [-3.079, -3.079, -3.81], [-6.157, -3.079, -3.81], [-6.157, -10.775, -2.721], [-6.157, -7.696, -2.721], [-6.157, -4.618, -2.721], [-3.079, -10.775, -2.721], [-3.079, -7.696, -2.721], [-3.079, -4.618, -2.721], [-3.079, -1.539, -2.721], [-6.157, -1.539, -2.721], [-1.539, -1.539, -1.633], [-4.618, -10.775, -1.633], [-4.618, -7.696, -1.633], [-4.618, -1.539, -1.633], [-7.696, -10.775, -1.633], [-7.696, -7.696, -1.633], [-1.539, -4.618, -1.633], [-4.618, -4.618, -1.633], [-1.539, 0.0, -0.544], [-4.618, -9.236, -0.544], [-4.618, -6.157, -0.544], [-4.618, 0.0, -0.544], [-7.696, -9.236, -0.544], [-1.539, -6.157, -0.544], [-1.539, -3.079, -0.544], [-4.618, -3.079, -0.544], [-6.157, -3.079, 0.544], [-3.079, -12.314, 0.544], [-3.079, -9.236, 0.544], [-3.079, -3.079, 0.544], [-6.157, -12.314, 0.544], [-6.157, -9.236, 0.544], [-6.157, -6.157, 0.544], [-3.079, -6.157, 0.544], [-6.157, -1.539, 1.633], [-3.079, -10.775, 1.633], [-3.079, -7.696, 1.633], [-3.079, -1.539, 1.633], [-6.157, -10.775, 1.633], [-6.157, -7.696, 1.633], [-6.157, -4.618, 1.633], [-3.079, -4.618, 1.633], [-4.618, -4.618, 2.721], [-4.618, -1.539, 2.721], [-7.696, -10.775, 2.721], [-1.539, -4.618, 2.721], [-1.539, -1.539, 2.721], [-4.618, -10.775, 2.721], [-4.618, -7.696, 2.721], [-7.696, -7.696, 2.721], [-4.618, -3.079, 3.81], [-7.696, -12.314, 3.81], [-7.696, -9.236, 3.81], [-1.539, -3.079, 3.81], [-4.618, -12.314, 3.81], [-4.618, -9.236, 3.81], [-4.618, -6.157, 3.81], [-1.539, -6.157, 3.81], [-3.076, -6.157, 4.897], [-3.078, -3.078, 4.905], [-6.158, -12.319, 4.901], [-6.158, -6.158, 4.902], [-6.157, -3.08, 4.901], [-3.078, -12.318, 4.904], [-3.081, -9.24, 4.899], [-6.153, -9.237, 4.899], [-3.078, -7.696, 5.981], [-6.155, -10.781, 5.985], [-3.075, -4.621, 5.992], [-6.152, -7.697, 5.99], [-6.157, -4.614, 5.993], [-3.083, -10.779, 5.993], [-6.159, -1.547, 6.0], [-3.081, -1.539, 6.004], [-7.7, -7.706, 7.068], [-7.69, -10.768, 7.07], [-4.616, -4.629, 7.08], [-4.607, -7.692, 7.078], [-1.536, -4.617, 7.086], [-4.626, -10.786, 7.085], [-4.626, -1.55, 7.096], [-1.538, -1.54, 7.096], [-4.62, -9.237, 8.134], [-7.682, -6.17, 8.142], [-7.714, -12.305, 8.148], [-7.694, -9.235, 8.158], [-4.602, -3.106, 8.178], [-4.616, -6.153, 8.179], [-1.561, -3.068, 8.19], [-1.535, -0.016, 8.201], [-3.046, -6.102, 9.238], [-6.159, -3.17, 9.244], [-3.1, -9.353, 9.242], [-6.135, -9.132, 9.249], [-3.117, -0.038, 9.251], [-6.178, -6.266, 9.296], [-3.049, -12.12, 9.3], [-3.089, -3.096, 9.365], [-3.858, -1.462, 10.984], [-2.342, -4.708, 10.992], [-5.948, -7.733, 11.088], [-3.301, -10.727, 11.099], [-1.181, -1.551, 11.42], [-4.997, -4.618, 11.467], [-2.636, -7.716, 11.59], [-6.623, -10.76, 11.602], [-4.626, -9.236, 12.648], [-5.418, -0.066, 12.654], [-6.934, -6.104, 12.652], [-3.082, -3.071, 12.709], [-4.426, -11.539, 13.34], [-5.194, -2.315, 13.336], [-0.986, -3.844, 13.338], [-4.836, -6.935, 13.328], [-3.293, -0.773, 13.406], [-6.729, -8.448, 13.399], [-2.526, -10.034, 13.409], [-2.892, -5.382, 13.4], [-1.154, -1.535, 14.109], [-5.027, -4.614, 14.132], [-2.722, -7.707, 14.205], [-6.532, -10.776, 14.218], [-3.092, -3.069, 15.492], [-8.47, -12.329, 15.485], [-4.626, -9.241, 15.484], [-6.946, -6.143, 15.467], [-5.377, -12.334, 15.51], [-7.696, -9.238, 15.499], [-3.894, -6.154, 15.475], [-6.169, -3.067, 15.479], [-1.157, -1.544, 16.917], [-6.532, -10.781, 16.909], [-2.707, -7.69, 16.866], [-5.037, -4.616, 16.896], [-5.21, -2.317, 17.616], [-4.414, -11.555, 17.597], [-6.739, -8.462, 17.552], [-2.914, -5.381, 17.53], [-3.266, -0.768, 17.628], [-2.5, -10.01, 17.544], [-4.835, -6.933, 17.543], [-0.992, -3.843, 17.582], [-3.098, -3.05, 18.291], [-8.462, -12.346, 18.286], [-4.632, -9.271, 18.306], [-6.94, -6.127, 18.295]]}, "structure_relaxed_in_r2scan": {"lattice_angstrom": [[-6.157, 0.0, 0.0], [-3.079, -12.314, 0.0], [0.378, -1.544, 33.9]], "species": ["Ni", "Y", "Ni", "Ni", "Y", "Y", "Y", "Ni", "Ni", "Ni", "Ni", "Ni", "Ni", "Ni", "Ni", "Ni", "Ni", "Ni", "Ni", "Ni", "Ni", "Ni", "Ni", "Si", "Si", "Si", "Si", "Si", "Si", "Si", "Si", "C", "C", "C", "C", "C", "C", "C", "C", "Si", "Si", "Si", "Si", "Si", "Si", "Si", "Si", "C", "C", "C", "C", "C", "C", "C", "C", "Si", "Si", "Si", "Si", "Si", "Si", "Si", "Si", "C", "C", "C", "C", "C", "C", "C", "C", "Si", "Si", "Si", "Si", "Si", "Si", "Si", "Si", "C", "C", "C", "C", "C", "C", "C", "C", "Si", "Si", "Si", "Si", "Si", "Si", "Si", "Si", "C", "C", "C", "C", "C", "C", "C", "C", "Si", "Si", "Si", "Si", "Si", "Si", "Si", "Si", "C", "C", "C", "C", "C", "C", "C", "C", "Si", "Si", "Si", "Si", "Si", "Si", "Si", "Si", "C", "C", "C", "C", "C", "C", "C", "C", "Si", "Si", "Si", "Si", "Si", "Si", "Si", "Si", "C", "C", "C", "C", "C", "C", "C", "C", "Si", "Si", "Si", "Si", "Si", "Si", "Si", "Si", "C", "C", "C", "C", "C", "C", "C", "C", "Si", "Si", "Si", "Si", "Si", "Si", "Si", "Si", "Ni", "Ni", "Ni", "Ni", "Y", "Y", "Y", "Y", "Ni", "Ni", "Ni", "Ni", "Ni", "Ni", "Ni", "Ni", "Ni", "Ni", "Ni", "Ni", "Ni", "Ni", "Ni", "Ni", "Y", "Y", "Y", "Y", "Ni", "Ni", "Ni", "Ni", "Ni", "Ni", "Ni", "Ni", "Ni", "Ni", "Ni", "Ni", "Ni", "Ni", "Ni", "Ni", "Ni", "Ni", "Ni", "Ni"], "cartesian_positions_angstrom": [[-6.16, -6.149, -14.285], [-3.082, -6.15, -14.262], [-2.423, -3.099, -14.251], [-3.737, -9.209, -14.242], [-1.541, 0.004, -14.142], [-5.359, -3.044, -14.151], [-6.963, -9.262, -14.142], [-7.701, -12.312, -14.111], [-1.193, -4.619, -12.734], [-4.968, -7.684, -12.734], [-3.477, -1.488, -12.472], [-8.845, -10.821, -12.466], [-1.343, -2.265, -12.427], [-4.821, -10.04, -12.421], [-7.09, -6.96, -12.283], [-5.23, -5.344, -12.284], [-6.61, -11.47, -12.08], [-5.709, -0.839, -12.081], [-2.87, -8.466, -12.064], [-3.292, -3.841, -12.069], [-3.082, -6.153, -11.578], [-5.736, -3.159, -11.235], [-6.584, -9.148, -11.23], [-1.56, -4.588, -10.464], [-4.6, -7.722, -10.464], [-4.428, -10.773, -10.413], [-1.728, -1.537, -10.414], [-4.349, -1.495, -10.369], [-7.967, -10.815, -10.368], [-7.858, -7.598, -10.291], [-4.458, -4.708, -10.292], [-1.54, 0.002, -9.314], [-1.567, -3.077, -9.271], [-4.592, -9.233, -9.27], [-7.689, -9.222, -9.272], [-4.626, -3.087, -9.271], [-4.618, 0.002, -9.241], [-4.629, -6.218, -9.218], [-1.529, -6.091, -9.217], [-0.012, -0.023, -8.188], [-6.146, -12.288, -8.188], [-6.136, -9.234, -8.183], [-6.179, -3.077, -8.183], [-3.082, -3.081, -8.169], [-3.076, -9.229, -8.169], [-6.157, -6.155, -8.139], [-3.079, -6.155, -8.129], [-3.081, -1.528, -7.097], [-3.077, -10.782, -7.097], [-6.156, -7.704, -7.076], [-6.168, -1.545, -7.086], [-6.159, -4.607, -7.075], [-6.146, -10.766, -7.086], [-3.065, -7.7, -7.066], [-3.093, -4.61, -7.065], [-4.621, -1.535, -5.999], [-7.694, -10.777, -5.999], [-1.546, -1.539, -5.994], [-4.612, -10.773, -5.994], [-4.615, -7.698, -5.986], [-1.542, -4.614, -5.986], [-4.626, -4.609, -5.98], [-7.688, -7.703, -5.98], [-7.696, -9.241, -4.9], [-1.538, -6.157, -4.9], [-1.542, -3.076, -4.9], [-4.616, -9.236, -4.9], [-4.619, -6.156, -4.9], [-4.619, -3.071, -4.9], [-4.618, 0.001, -4.906], [-1.539, 0.001, -4.905], [-6.157, -12.314, -3.81], [-6.157, -9.236, -3.81], [-6.157, -6.157, -3.81], [-3.079, -12.314, -3.81], [-3.079, -9.236, -3.81], [-3.079, -6.157, -3.81], [-3.079, -3.079, -3.81], [-6.157, -3.079, -3.81], [-6.157, -10.775, -2.721], [-6.157, -7.696, -2.721], [-6.157, -4.618, -2.721], [-3.079, -10.775, -2.721], [-3.079, -7.696, -2.721], [-3.079, -4.618, -2.721], [-3.079, -1.539, -2.721], [-6.157, -1.539, -2.721], [-1.539, -1.539, -1.633], [-4.618, -10.775, -1.633], [-4.618, -7.696, -1.633], [-4.618, -1.539, -1.633], [-7.696, -10.775, -1.633], [-7.696, -7.696, -1.633], [-1.539, -4.618, -1.633], [-4.618, -4.618, -1.633], [-1.539, 0.0, -0.544], [-4.618, -9.236, -0.544], [-4.618, -6.157, -0.544], [-4.618, 0.0, -0.544], [-7.696, -9.236, -0.544], [-1.539, -6.157, -0.544], [-1.539, -3.079, -0.544], [-4.618, -3.079, -0.544], [-6.157, -3.079, 0.544], [-3.079, -12.314, 0.544], [-3.079, -9.236, 0.544], [-3.079, -3.079, 0.544], [-6.157, -12.314, 0.544], [-6.157, -9.236, 0.544], [-6.157, -6.157, 0.544], [-3.079, -6.157, 0.544], [-6.157, -1.539, 1.633], [-3.079, -10.775, 1.633], [-3.079, -7.696, 1.633], [-3.079, -1.539, 1.633], [-6.157, -10.775, 1.633], [-6.157, -7.696, 1.633], [-6.157, -4.618, 1.633], [-3.079, -4.618, 1.633], [-4.618, -4.618, 2.721], [-4.618, -1.539, 2.721], [-7.696, -10.775, 2.721], [-1.539, -4.618, 2.721], [-1.539, -1.539, 2.721], [-4.618, -10.775, 2.721], [-4.618, -7.696, 2.721], [-7.696, -7.696, 2.721], [-4.618, -3.079, 3.81], [-7.696, -12.314, 3.81], [-7.696, -9.236, 3.81], [-1.539, -3.079, 3.81], [-4.618, -12.314, 3.81], [-4.618, -9.236, 3.81], [-4.618, -6.157, 3.81], [-1.539, -6.157, 3.81], [-3.077, -6.157, 4.897], [-3.079, -3.077, 4.908], [-6.158, -12.32, 4.902], [-6.158, -6.154, 4.903], [-6.158, -3.079, 4.904], [-3.079, -12.319, 4.906], [-3.082, -9.238, 4.898], [-6.154, -9.235, 4.898], [-3.077, -7.695, 5.972], [-6.156, -10.78, 5.974], [-3.075, -4.622, 5.988], [-6.151, -7.695, 5.981], [-6.158, -4.611, 5.994], [-3.085, -10.778, 5.985], [-6.159, -1.548, 5.999], [-3.082, -1.538, 6.004], [-7.697, -7.705, 7.057], [-7.693, -10.766, 7.057], [-4.612, -4.626, 7.079], [-4.609, -7.694, 7.07], [-1.543, -4.618, 7.088], [-4.627, -10.779, 7.076], [-4.625, -1.546, 7.101], [-1.539, -1.538, 7.097], [-4.621, -9.234, 8.134], [-7.681, -6.173, 8.141], [-7.716, -12.296, 8.148], [-7.694, -9.235, 8.136], [-4.602, -3.104, 8.185], [-4.61, -6.157, 8.167], [-1.567, -3.07, 8.192], [-1.54, -0.006, 8.192], [-3.05, -6.162, 9.248], [-6.164, -3.175, 9.253], [-3.093, -9.276, 9.247], [-6.145, -9.184, 9.252], [-3.114, 0.016, 9.262], [-6.174, -6.232, 9.293], [-3.052, -12.141, 9.304], [-3.09, -3.09, 9.385], [-3.844, -1.44, 10.997], [-2.365, -4.724, 10.994], [-5.931, -7.726, 11.093], [-3.311, -10.721, 11.101], [-1.164, -1.55, 11.444], [-5.016, -4.613, 11.476], [-2.627, -7.718, 11.62], [-6.624, -10.75, 11.627], [-4.624, -9.232, 12.677], [-5.41, -0.056, 12.676], [-6.933, -6.102, 12.675], [-3.082, -3.073, 12.701], [-4.422, -11.535, 13.362], [-5.19, -2.302, 13.366], [-0.984, -3.848, 13.365], [-4.834, -6.931, 13.355], [-3.287, -0.77, 13.423], [-6.72, -8.449, 13.435], [-2.533, -10.026, 13.441], [-2.889, -5.381, 13.416], [-1.158, -1.535, 14.131], [-5.017, -4.606, 14.15], [-2.72, -7.706, 14.227], [-6.537, -10.778, 14.236], [-3.091, -3.066, 15.502], [-8.469, -12.333, 15.502], [-4.628, -9.244, 15.502], [-6.942, -6.138, 15.479], [-5.376, -12.334, 15.521], [-7.695, -9.239, 15.52], [-3.89, -6.145, 15.489], [-6.167, -3.064, 15.489], [-1.159, -1.544, 16.944], [-6.539, -10.781, 16.936], [-2.706, -7.687, 16.88], [-5.03, -4.614, 16.921], [-5.204, -2.313, 17.624], [-4.42, -11.552, 17.611], [-6.74, -8.458, 17.569], [-2.901, -5.377, 17.546], [-3.274, -0.77, 17.636], [-2.512, -10.011, 17.563], [-4.832, -6.933, 17.556], [-0.985, -3.843, 17.594], [-3.089, -3.052, 18.316], [-8.469, -12.341, 18.317], [-4.641, -9.27, 18.33], [-6.93, -6.124, 18.315]]}}, {"contact_face": "(11-21)", "contact_strains_percent": [3.8, -5.4], "area_angstrom2": 37.9, "formula": "C36Ni31Si40Y6", "electron_barrier_eV": 0.28, "hole_barrier_eV": 1.94, "interface_energy_J_per_m2": 1.52, "k_mesh": [4, 4, 1], "largest_force_eV_per_angstrom": 0.075, "relaxation_settled": true, "thickest_mixed_layer_angstrom": 0.0, "contact_atoms": 37, "contact_atoms_over_3.6_angstrom_from_the_semiconductors": 23, "structure_from_the_learned_potential": {"lattice_angstrom": [[6.157, 0.0, 0.0], [0.0, 6.157, 0.0], [-1.985, 1.075, 34.037]], "species": ["Y", "Ni", "Ni", "Ni", "Ni", "Ni", "Y", "Ni", "Ni", "Ni", "Ni", "Ni", "Si", "Si", "Si", "Si", "C", "C", "C", "C", "Si", "Si", "Si", "Si", "C", "C", "C", "C", "Si", "Si", "Si", "Si", "C", "C", "C", "C", "Si", "Si", "Si", "Si", "C", "C", "C", "C", "Si", "Si", "Si", "Si", "C", "C", "C", "C", "Si", "Si", "Si", "Si", "C", "C", "C", "C", "Si", "Si", "Si", "Si", "C", "C", "C", "C", "Si", "Si", "Si", "Si", "C", "C", "C", "C", "Si", "Si", "Si", "Si", "C", "C", "C", "C", "Si", "Si", "Si", "Si", "Ni", "Ni", "Ni", "Ni", "Ni", "Y", "Ni", "Ni", "Ni", "Ni", "Ni", "Y", "Ni", "Y", "Ni", "Ni", "Ni", "Ni", "Ni", "Y", "Ni", "Ni", "Ni", "Ni", "Ni"], "cartesian_positions_angstrom": [[1.888, 4.293, -14.602], [4.877, 4.213, -14.468], [5.963, 0.095, -14.406], [3.898, 2.158, -14.42], [1.852, 1.192, -14.396], [3.783, 6.117, -13.464], [5.97, 2.238, -12.652], [1.573, 6.0, -12.388], [5.624, 4.942, -12.359], [2.982, 1.793, -12.189], [3.293, 4.178, -12.124], [6.137, 0.235, -10.575], [1.687, 4.623, -10.506], [4.548, 4.577, -10.388], [1.775, 1.561, -10.342], [4.318, 1.57, -10.344], [1.53, 3.122, -9.305], [4.59, 6.129, -9.258], [1.578, 6.126, -9.25], [4.608, 3.088, -9.246], [0.004, 3.08, -8.201], [3.064, 3.107, -8.17], [3.078, 6.154, -8.159], [0.013, 6.149, -8.144], [3.074, 1.551, -7.094], [0.006, 1.545, -7.095], [6.155, 4.606, -7.083], [3.076, 4.626, -7.068], [4.618, 1.545, -5.997], [1.54, 1.543, -5.99], [4.618, 4.616, -5.986], [1.536, 4.618, -5.984], [1.537, 0.002, -4.902], [1.539, 3.079, -4.9], [4.619, 0.004, -4.906], [4.618, 3.078, -4.902], [3.079, 3.079, -3.81], [3.079, 0.0, -3.81], [6.157, 3.079, -3.81], [6.157, 0.0, -3.81], [3.079, 4.618, -2.721], [3.079, 1.539, -2.721], [6.157, 4.618, -2.721], [6.157, 1.539, -2.721], [4.618, 1.539, -1.633], [4.618, 4.618, -1.633], [1.539, 1.539, -1.633], [1.539, 4.618, -1.633], [4.618, 3.079, -0.544], [4.618, 0.0, -0.544], [1.539, 3.079, -0.544], [1.539, 0.0, -0.544], [0.0, 0.0, 0.544], [0.0, 3.079, 0.544], [3.079, 0.0, 0.544], [3.079, 3.079, 0.544], [0.0, 1.539, 1.633], [0.0, 4.618, 1.633], [3.079, 1.539, 1.633], [3.079, 4.618, 1.633], [1.539, 4.618, 2.721], [1.539, 1.539, 2.721], [4.618, 4.618, 2.721], [4.618, 1.539, 2.721], [1.539, 0.0, 3.81], [1.539, 3.079, 3.81], [4.618, 0.0, 3.81], [4.618, 3.079, 3.81], [3.076, 3.078, 4.903], [3.078, -0.003, 4.899], [6.16, 3.076, 4.894], [6.159, 0.0, 4.893], [6.152, 4.618, 5.976], [0.016, 1.538, 5.991], [3.072, 4.619, 6.001], [3.078, 1.532, 6.001], [4.631, 1.523, 7.053], [4.626, 4.615, 7.067], [1.516, 4.631, 7.078], [1.544, 1.533, 7.109], [1.535, 3.086, 8.155], [4.652, 6.113, 8.16], [4.649, 3.102, 8.167], [1.501, 0.006, 8.215], [3.053, 3.373, 9.253], [3.062, 5.917, 9.253], [0.047, 3.146, 9.298], [0.001, 6.003, 9.417], [4.393, 1.552, 9.481], [0.452, 4.396, 11.034], [2.833, 4.704, 11.098], [5.843, 2.062, 11.268], [4.78, 6.115, 11.296], [2.392, 1.72, 11.561], [4.669, 3.904, 12.372], [3.435, 5.835, 13.306], [2.469, 3.79, 13.332], [4.531, 1.725, 13.319], [0.414, 2.812, 13.377], [0.338, 5.805, 13.506], [2.367, 1.642, 14.416], [4.319, 3.593, 15.433], [4.332, 0.527, 15.418], [1.266, 3.613, 15.44], [0.218, 1.579, 15.455], [2.295, 5.657, 15.45], [0.132, 5.569, 16.472], [2.115, 1.389, 17.506], [2.09, 4.436, 17.506], [5.175, 1.37, 17.528], [4.123, 5.483, 17.493], [0.045, 3.408, 17.499], [4.059, 3.333, 18.53]]}, "structure_relaxed_in_r2scan": {"lattice_angstrom": [[6.157, 0.0, 0.0], [0.0, 6.157, 0.0], [-1.998, 1.06, 34.092]], "species": ["Y", "Ni", "Ni", "Ni", "Ni", "Ni", "Y", "Ni", "Ni", "Ni", "Ni", "Ni", "Si", "Si", "Si", "Si", "C", "C", "C", "C", "Si", "Si", "Si", "Si", "C", "C", "C", "C", "Si", "Si", "Si", "Si", "C", "C", "C", "C", "Si", "Si", "Si", "Si", "C", "C", "C", "C", "Si", "Si", "Si", "Si", "C", "C", "C", "C", "Si", "Si", "Si", "Si", "C", "C", "C", "C", "Si", "Si", "Si", "Si", "C", "C", "C", "C", "Si", "Si", "Si", "Si", "C", "C", "C", "C", "Si", "Si", "Si", "Si", "C", "C", "C", "C", "Si", "Si", "Si", "Si", "Ni", "Ni", "Ni", "Ni", "Ni", "Y", "Ni", "Ni", "Ni", "Ni", "Ni", "Y", "Ni", "Y", "Ni", "Ni", "Ni", "Ni", "Ni", "Y", "Ni", "Ni", "Ni", "Ni", "Ni"], "cartesian_positions_angstrom": [[1.893, 4.305, -14.652], [4.887, 4.216, -14.508], [5.952, 0.117, -14.416], [3.903, 2.166, -14.409], [1.844, 1.202, -14.417], [3.762, 6.103, -13.517], [5.985, 2.259, -12.673], [1.561, 5.971, -12.422], [5.577, 4.959, -12.382], [2.989, 1.758, -12.182], [3.277, 4.16, -12.149], [6.154, 0.187, -10.554], [1.714, 4.618, -10.504], [4.524, 4.574, -10.391], [1.757, 1.549, -10.354], [4.358, 1.566, -10.355], [1.534, 3.113, -9.308], [4.577, 6.132, -9.256], [1.587, 6.128, -9.247], [4.612, 3.082, -9.247], [0.006, 3.078, -8.208], [3.067, 3.103, -8.174], [3.078, 6.15, -8.155], [0.008, 6.149, -8.147], [3.074, 1.548, -7.088], [0.006, 1.544, -7.094], [6.158, 4.606, -7.086], [3.076, 4.622, -7.064], [4.619, 1.545, -6.0], [1.54, 1.541, -5.994], [4.62, 4.614, -5.99], [1.536, 4.617, -5.987], [1.538, 0.002, -4.9], [1.538, 3.078, -4.899], [4.619, 0.003, -4.904], [4.62, 3.078, -4.899], [3.079, 3.079, -3.81], [3.079, 0.0, -3.81], [6.157, 3.079, -3.81], [6.157, 0.0, -3.81], [3.079, 4.618, -2.721], [3.079, 1.539, -2.721], [6.157, 4.618, -2.721], [6.157, 1.539, -2.721], [4.618, 1.539, -1.633], [4.618, 4.618, -1.633], [1.539, 1.539, -1.633], [1.539, 4.618, -1.633], [4.618, 3.079, -0.544], [4.618, 0.0, -0.544], [1.539, 3.079, -0.544], [1.539, 0.0, -0.544], [0.0, 0.0, 0.544], [0.0, 3.079, 0.544], [3.079, 0.0, 0.544], [3.079, 3.079, 0.544], [0.0, 1.539, 1.633], [0.0, 4.618, 1.633], [3.079, 1.539, 1.633], [3.079, 4.618, 1.633], [1.539, 4.618, 2.721], [1.539, 1.539, 2.721], [4.618, 4.618, 2.721], [4.618, 1.539, 2.721], [1.539, 0.0, 3.81], [1.539, 3.079, 3.81], [4.618, 0.0, 3.81], [4.618, 3.079, 3.81], [3.075, 3.077, 4.907], [3.078, -0.001, 4.902], [6.161, 3.076, 4.899], [6.159, 0.002, 4.897], [6.155, 4.619, 5.972], [0.014, 1.538, 5.994], [3.072, 4.62, 5.996], [3.075, 1.532, 6.002], [4.628, 1.529, 7.054], [4.627, 4.617, 7.063], [1.517, 4.628, 7.081], [1.542, 1.532, 7.116], [1.539, 3.084, 8.154], [4.649, 6.108, 8.154], [4.645, 3.116, 8.162], [1.507, 0.004, 8.214], [3.055, 3.337, 9.261], [3.072, 5.938, 9.26], [0.047, 3.17, 9.296], [0.003, 5.98, 9.41], [4.433, 1.54, 9.459], [0.468, 4.414, 11.054], [2.868, 4.704, 11.086], [5.826, 2.113, 11.284], [4.813, 6.131, 11.325], [2.369, 1.707, 11.577], [4.682, 3.929, 12.418], [3.428, 5.847, 13.318], [2.463, 3.79, 13.311], [4.514, 1.739, 13.316], [0.414, 2.806, 13.407], [0.326, 5.799, 13.552], [2.362, 1.647, 14.437], [4.31, 3.591, 15.45], [4.326, 0.534, 15.435], [1.265, 3.615, 15.459], [0.213, 1.583, 15.481], [2.294, 5.653, 15.463], [0.127, 5.567, 16.494], [2.104, 1.384, 17.537], [2.079, 4.428, 17.531], [5.16, 1.366, 17.555], [4.111, 5.48, 17.508], [0.04, 3.399, 17.527], [4.048, 3.33, 18.553]]}}, {"contact_face": "(10-11)", "contact_strains_percent": [5.5, -3.0], "area_angstrom2": 56.9, "formula": "C60Ni48Si66Y10", "electron_barrier_eV": 0.43, "hole_barrier_eV": 1.79, "interface_energy_J_per_m2": 1.63, "rough_electron_barriers_at_the_semiconductors_upper_and_lower_faces_from_the_field_in_its_middle_eV": [0.34, 0.52], "k_mesh": [6, 4, 1], "largest_force_eV_per_angstrom": 0.054, "relaxation_settled": true, "thickest_mixed_layer_angstrom": 0.0, "contact_atoms": 58, "contact_atoms_over_3.6_angstrom_from_the_semiconductors": 38, "structure_from_the_learned_potential": {"lattice_angstrom": [[-6.157, 0.0, 0.0], [-3.079, -9.236, 0.0], [-0.228, -1.044, 37.444]], "species": ["Ni", "Ni", "Ni", "Ni", "Y", "Y", "Ni", "Ni", "Ni", "Ni", "Ni", "Ni", "Si", "Si", "Si", "Si", "Si", "Si", "C", "C", "C", "C", "C", "C", "Si", "Si", "Si", "Si", "Si", "Si", "C", "C", "C", "C", "C", "C", "Si", "Si", "Si", "Si", "Si", "Si", "C", "C", "C", "C", "C", "C", "Si", "Si", "Si", "Si", "Si", "Si", "C", "C", "C", "C", "C", "C", "Si", "Si", "Si", "Si", "Si", "Si", "C", "C", "C", "C", "C", "C", "Si", "Si", "Si", "Si", "Si", "Si", "C", "C", "C", "C", "C", "C", "Si", "Si", "Si", "Si", "Si", "Si", "C", "C", "C", "C", "C", "C", "Si", "Si", "Si", "Si", "Si", "Si", "C", "C", "C", "C", "C", "C", "Si", "Si", "Si", "Si", "Si", "Si", "C", "C", "C", "C", "C", "C", "Si", "Si", "Si", "Si", "Si", "Si", "C", "C", "C", "C", "C", "C", "Si", "Si", "Si", "Si", "Si", "Si", "Ni", "Ni", "Ni", "Ni", "Ni", "Ni", "Y", "Y", "Ni", "Ni", "Ni", "Ni", "Ni", "Ni", "Y", "Y", "Ni", "Ni", "Ni", "Ni", "Ni", "Ni", "Ni", "Ni", "Ni", "Ni", "Y", "Y", "Ni", "Ni", "Ni", "Ni", "Ni", "Ni", "Ni", "Ni", "Ni", "Ni", "Y", "Y", "Ni", "Ni", "Ni", "Ni", "Ni", "Ni"], "cartesian_positions_angstrom": [[-3.621, -8.506, -16.175], [-5.261, -3.916, -16.09], [-7.507, -4.85, -15.71], [-2.973, -0.153, -15.574], [-5.447, -6.51, -15.083], [-1.114, -2.107, -14.944], [-2.57, -6.692, -14.599], [-3.348, -4.399, -14.614], [-8.029, -9.061, -14.39], [-4.424, -2.326, -14.346], [-4.369, -8.811, -14.043], [-7.42, -4.646, -13.259], [-6.192, -9.221, -12.731], [-3.15, -3.132, -12.59], [-5.85, -3.04, -12.574], [-3.385, -6.162, -12.57], [-9.132, -9.204, -12.469], [-5.918, -6.167, -12.364], [-3.044, -1.529, -11.531], [-6.122, -1.538, -11.441], [-3.105, -4.631, -11.429], [-6.194, -7.746, -11.431], [-6.168, -4.569, -11.419], [-3.088, -7.673, -11.403], [-1.529, -1.537, -10.394], [-4.573, -1.528, -10.371], [-1.564, -4.603, -10.343], [-7.707, -7.681, -10.342], [-4.635, -7.72, -10.34], [-4.617, -4.605, -10.324], [-1.547, -3.062, -9.273], [-4.61, 0.002, -9.267], [-1.539, -0.019, -9.263], [-4.609, -3.06, -9.262], [-4.633, -6.159, -9.259], [-7.696, -6.142, -9.258], [-6.159, -3.066, -8.177], [-6.153, -0.007, -8.176], [-3.084, -6.154, -8.171], [-3.076, -0.002, -8.17], [-3.075, -3.068, -8.166], [-6.162, -6.151, -8.164], [-3.079, -7.698, -7.086], [-6.158, -4.607, -7.084], [-3.08, -4.613, -7.082], [-6.157, -7.695, -7.081], [-6.157, -1.537, -7.079], [-3.079, -1.535, -7.074], [-7.697, -7.696, -5.992], [-4.617, -7.696, -5.991], [-4.618, -4.614, -5.991], [-1.54, -4.614, -5.991], [-4.618, -1.538, -5.987], [-1.538, -1.537, -5.988], [-1.54, -3.077, -4.9], [-1.539, 0.002, -4.9], [-4.618, -3.077, -4.9], [-4.619, 0.002, -4.9], [-7.697, -6.156, -4.903], [-4.618, -6.155, -4.903], [-6.157, -6.157, -3.81], [-6.157, -3.079, -3.81], [-3.079, -6.157, -3.81], [-3.079, -3.079, -3.81], [-3.079, 0.0, -3.81], [0.0, 0.0, -3.81], [-6.157, -4.618, -2.721], [-6.157, -1.539, -2.721], [-3.079, -4.618, -2.721], [-3.079, -1.539, -2.721], [-6.157, -7.696, -2.721], [-3.079, -7.696, -2.721], [-4.618, -7.696, -1.633], [-4.618, -4.618, -1.633], [-7.696, -7.696, -1.633], [-1.539, -4.618, -1.633], [-1.539, -1.539, -1.633], [-4.618, -1.539, -1.633], [-4.618, -6.157, -0.544], [-4.618, -3.079, -0.544], [-7.696, -6.157, -0.544], [-1.539, -3.079, -0.544], [-1.539, 0.0, -0.544], [-4.618, 0.0, -0.544], [-3.079, -9.236, 0.544], [-3.079, -6.157, 0.544], [-6.157, -9.236, 0.544], [-6.157, -6.157, 0.544], [-6.157, -3.079, 0.544], [-3.079, -3.079, 0.544], [-3.079, -7.696, 1.633], [-3.079, -4.618, 1.633], [-6.157, -7.696, 1.633], [-6.157, -4.618, 1.633], [-6.157, -1.539, 1.633], [-3.079, -1.539, 1.633], [-4.618, -1.539, 2.721], [-7.696, -7.696, 2.721], [-1.539, -1.539, 2.721], [-4.618, -7.696, 2.721], [-4.618, -4.618, 2.721], [-1.539, -4.618, 2.721], [-7.696, -9.236, 3.81], [-7.696, -6.157, 3.81], [-4.618, -9.236, 3.81], [-4.618, -6.157, 3.81], [-4.618, -3.079, 3.81], [-1.539, -3.079, 3.81], [-3.073, -3.089, 4.903], [-6.156, -9.231, 4.896], [-6.163, -3.094, 4.896], [-3.077, -9.225, 4.887], [-3.072, -6.153, 4.899], [-6.163, -6.164, 4.898], [-6.162, -1.541, 5.949], [-3.072, -1.544, 5.975], [-3.071, -7.68, 5.985], [-6.158, -7.687, 5.999], [-6.183, -4.644, 6.014], [-3.059, -4.629, 6.029], [-4.634, -1.51, 7.017], [-4.629, -4.649, 7.05], [-1.52, -1.542, 7.044], [-4.604, -7.707, 7.068], [-7.699, -7.675, 7.095], [-7.687, -4.645, 7.183], [-4.668, -3.046, 8.08], [-7.724, -9.225, 8.11], [-1.517, -0.019, 8.12], [-4.608, -6.216, 8.202], [-1.49, -3.057, 8.21], [-7.693, -6.187, 8.328], [-3.107, -2.789, 9.085], [-3.073, -0.012, 9.164], [-6.16, -0.043, 9.268], [-6.11, -2.79, 9.358], [-6.094, -6.433, 9.399], [-3.104, -6.429, 9.442], [-4.48, -4.564, 9.457], [-3.582, -1.507, 10.729], [-6.044, -1.3, 11.112], [-3.523, -8.05, 11.105], [-4.436, -5.875, 11.347], [-5.242, -3.508, 11.418], [-2.203, -3.729, 11.675], [-7.009, -8.139, 11.717], [-1.872, -0.751, 12.318], [-6.484, -5.493, 12.311], [-2.64, -6.32, 12.826], [-4.224, -1.702, 12.893], [-4.78, -7.402, 13.188], [-6.373, -2.597, 13.284], [-4.689, -4.628, 14.273], [-3.128, -9.231, 14.323], [-2.339, -2.266, 14.215], [-6.912, -6.879, 14.238], [-1.528, -4.584, 14.235], [-6.172, -9.212, 14.256], [-4.436, -1.924, 15.231], [-2.878, -6.5, 15.176], [-6.67, -2.801, 15.66], [-5.089, -7.418, 15.628], [-2.727, -3.723, 16.117], [-7.296, -8.32, 16.143], [-7.119, -5.627, 17.07], [-2.529, -1.041, 17.072], [-4.852, -3.354, 17.089], [-3.262, -7.937, 17.064], [-4.058, -5.642, 17.077], [-5.595, -1.027, 17.077], [-6.962, -2.932, 18.038], [-5.395, -7.602, 17.992], [-3.014, -3.855, 18.507], [-7.613, -8.498, 18.508], [-5.215, -4.762, 19.0], [-0.613, -0.155, 18.917], [-3.398, -6.667, 19.816], [-5.018, -2.054, 19.872], [-7.354, -4.389, 19.92], [-5.775, -9.027, 19.914], [-6.552, -6.693, 19.844], [-1.98, -2.071, 19.932], [-3.385, -3.94, 20.924], [-7.863, -8.646, 20.926]]}, "structure_relaxed_in_r2scan": {"lattice_angstrom": [[-6.157, 0.0, 0.0], [-3.079, -9.236, 0.0], [-0.223, -1.069, 37.455]], "species": ["Ni", "Ni", "Ni", "Ni", "Y", "Y", "Ni", "Ni", "Ni", "Ni", "Ni", "Ni", "Si", "Si", "Si", "Si", "Si", "Si", "C", "C", "C", "C", "C", "C", "Si", "Si", "Si", "Si", "Si", "Si", "C", "C", "C", "C", "C", "C", "Si", "Si", "Si", "Si", "Si", "Si", "C", "C", "C", "C", "C", "C", "Si", "Si", "Si", "Si", "Si", "Si", "C", "C", "C", "C", "C", "C", "Si", "Si", "Si", "Si", "Si", "Si", "C", "C", "C", "C", "C", "C", "Si", "Si", "Si", "Si", "Si", "Si", "C", "C", "C", "C", "C", "C", "Si", "Si", "Si", "Si", "Si", "Si", "C", "C", "C", "C", "C", "C", "Si", "Si", "Si", "Si", "Si", "Si", "C", "C", "C", "C", "C", "C", "Si", "Si", "Si", "Si", "Si", "Si", "C", "C", "C", "C", "C", "C", "Si", "Si", "Si", "Si", "Si", "Si", "C", "C", "C", "C", "C", "C", "Si", "Si", "Si", "Si", "Si", "Si", "Ni", "Ni", "Ni", "Ni", "Ni", "Ni", "Y", "Y", "Ni", "Ni", "Ni", "Ni", "Ni", "Ni", "Y", "Y", "Ni", "Ni", "Ni", "Ni", "Ni", "Ni", "Ni", "Ni", "Ni", "Ni", "Y", "Y", "Ni", "Ni", "Ni", "Ni", "Ni", "Ni", "Ni", "Ni", "Ni", "Ni", "Y", "Y", "Ni", "Ni", "Ni", "Ni", "Ni", "Ni"], "cartesian_positions_angstrom": [[-3.644, -8.497, -16.165], [-5.247, -3.884, -16.102], [-7.491, -4.815, -15.699], [-2.96, -0.139, -15.582], [-5.439, -6.499, -15.09], [-1.095, -2.075, -14.943], [-2.592, -6.693, -14.633], [-3.339, -4.388, -14.63], [-8.043, -9.063, -14.421], [-4.443, -2.342, -14.306], [-4.396, -8.809, -14.028], [-7.41, -4.656, -13.281], [-6.217, -9.238, -12.719], [-3.122, -3.142, -12.593], [-5.89, -3.035, -12.568], [-3.359, -6.164, -12.579], [-9.114, -9.21, -12.48], [-5.92, -6.182, -12.388], [-3.046, -1.547, -11.523], [-6.12, -1.535, -11.433], [-3.115, -4.632, -11.421], [-6.188, -7.747, -11.429], [-6.163, -4.576, -11.426], [-3.077, -7.672, -11.41], [-1.529, -1.543, -10.392], [-4.573, -1.536, -10.368], [-1.562, -4.607, -10.343], [-7.702, -7.68, -10.346], [-4.628, -7.73, -10.35], [-4.622, -4.614, -10.318], [-1.548, -3.069, -9.27], [-4.609, 0.0, -9.266], [-1.537, -0.022, -9.262], [-4.611, -3.068, -9.256], [-4.634, -6.168, -9.26], [-7.694, -6.144, -9.255], [-6.161, -3.07, -8.176], [-6.152, -0.01, -8.178], [-3.083, -6.158, -8.174], [-3.076, -0.003, -8.173], [-3.076, -3.073, -8.167], [-6.162, -6.155, -8.164], [-3.078, -7.7, -7.088], [-6.157, -4.611, -7.081], [-3.08, -4.617, -7.081], [-6.157, -7.698, -7.08], [-6.158, -1.54, -7.077], [-3.079, -1.538, -7.075], [-7.697, -7.698, -5.993], [-4.617, -7.697, -5.993], [-4.618, -4.614, -5.991], [-1.54, -4.617, -5.991], [-4.618, -1.539, -5.989], [-1.539, -1.538, -5.988], [-1.54, -3.079, -4.899], [-1.539, 0.001, -4.899], [-4.618, -3.077, -4.898], [-4.618, 0.001, -4.899], [-7.696, -6.158, -4.901], [-4.618, -6.156, -4.901], [-6.157, -6.157, -3.81], [-6.157, -3.079, -3.81], [-3.079, -6.157, -3.81], [-3.079, -3.079, -3.81], [-3.079, 0.0, -3.81], [0.0, 0.0, -3.81], [-6.157, -4.618, -2.721], [-6.157, -1.539, -2.721], [-3.079, -4.618, -2.721], [-3.079, -1.539, -2.721], [-6.157, -7.696, -2.721], [-3.079, -7.696, -2.721], [-4.618, -7.696, -1.633], [-4.618, -4.618, -1.633], [-7.696, -7.696, -1.633], [-1.539, -4.618, -1.633], [-1.539, -1.539, -1.633], [-4.618, -1.539, -1.633], [-4.618, -6.157, -0.544], [-4.618, -3.079, -0.544], [-7.696, -6.157, -0.544], [-1.539, -3.079, -0.544], [-1.539, 0.0, -0.544], [-4.618, 0.0, -0.544], [-3.079, -9.236, 0.544], [-3.079, -6.157, 0.544], [-6.157, -9.236, 0.544], [-6.157, -6.157, 0.544], [-6.157, -3.079, 0.544], [-3.079, -3.079, 0.544], [-3.079, -7.696, 1.633], [-3.079, -4.618, 1.633], [-6.157, -7.696, 1.633], [-6.157, -4.618, 1.633], [-6.157, -1.539, 1.633], [-3.079, -1.539, 1.633], [-4.618, -1.539, 2.721], [-7.696, -7.696, 2.721], [-1.539, -1.539, 2.721], [-4.618, -7.696, 2.721], [-4.618, -4.618, 2.721], [-1.539, -4.618, 2.721], [-7.696, -9.236, 3.81], [-7.696, -6.157, 3.81], [-4.618, -9.236, 3.81], [-4.618, -6.157, 3.81], [-4.618, -3.079, 3.81], [-1.539, -3.079, 3.81], [-3.074, -3.087, 4.908], [-6.158, -9.23, 4.899], [-6.164, -3.091, 4.902], [-3.079, -9.225, 4.891], [-3.075, -6.152, 4.903], [-6.164, -6.162, 4.9], [-6.164, -1.538, 5.954], [-3.075, -1.543, 5.975], [-3.078, -7.68, 5.981], [-6.164, -7.688, 5.992], [-6.184, -4.641, 6.01], [-3.063, -4.626, 6.026], [-4.635, -1.507, 7.025], [-4.635, -4.645, 7.046], [-1.524, -1.534, 7.055], [-4.613, -7.709, 7.065], [-7.708, -7.677, 7.094], [-7.691, -4.641, 7.181], [-4.665, -3.042, 8.079], [-7.724, -9.224, 8.105], [-1.525, -0.009, 8.123], [-4.619, -6.223, 8.192], [-1.496, -3.055, 8.203], [-7.705, -6.185, 8.312], [-3.111, -2.826, 9.11], [-3.08, 0.013, 9.179], [-6.161, -0.035, 9.276], [-6.11, -2.768, 9.348], [-6.12, -6.446, 9.398], [-3.115, -6.437, 9.431], [-4.546, -4.588, 9.433], [-3.567, -1.5, 10.73], [-6.044, -1.301, 11.122], [-3.496, -8.03, 11.118], [-4.383, -5.844, 11.354], [-5.205, -3.496, 11.41], [-2.187, -3.705, 11.704], [-7.0, -8.129, 11.727], [-1.873, -0.764, 12.328], [-6.457, -5.478, 12.31], [-2.624, -6.307, 12.839], [-4.192, -1.668, 12.902], [-4.751, -7.381, 13.199], [-6.33, -2.599, 13.295], [-4.672, -4.625, 14.285], [-3.116, -9.222, 14.327], [-2.315, -2.254, 14.235], [-6.88, -6.864, 14.245], [-1.505, -4.58, 14.253], [-6.139, -9.197, 14.267], [-4.43, -1.921, 15.228], [-2.858, -6.498, 15.184], [-6.651, -2.801, 15.67], [-5.071, -7.407, 15.635], [-2.71, -3.708, 16.129], [-7.28, -8.314, 16.145], [-7.109, -5.627, 17.08], [-2.52, -1.042, 17.09], [-4.84, -3.353, 17.095], [-3.251, -7.934, 17.07], [-4.045, -5.638, 17.083], [-5.584, -1.025, 17.085], [-6.959, -2.946, 18.044], [-5.384, -7.62, 18.003], [-3.012, -3.856, 18.524], [-7.607, -8.492, 18.516], [-5.216, -4.758, 18.999], [-0.597, -0.14, 18.936], [-3.39, -6.664, 19.821], [-5.009, -2.056, 19.875], [-7.357, -4.403, 19.929], [-5.783, -9.038, 19.925], [-6.547, -6.697, 19.853], [-1.968, -2.076, 19.929], [-3.374, -3.925, 20.942], [-7.883, -8.663, 20.925]]}}], "notes_on_the_results": {"notes": ["the search could add or remove atoms at the chemical potentials given, as if from a reservoir, and the interface energy includes what that gained; had the two crystals been their only source, with pure elements left over, the same cells would give 1.92 J/m², or less if those elements reacted in turn", "the learned potential has no spin; in r²SCAN the moments were started parallel, and some may have turned over; no other start was tried, though another order may lie lower, and the real crystal may be antiferromagnetic or nonmagnetic"]}, "run_times": ["structure search with the learned potential PET-MAD, 5 runs (113 to 223 atoms): 495 to 1,560 s each on 16 vCPUs (AMD EPYC, Intel Xeon).", "r²SCAN relaxation in our DFT code, 3 runs (113 to 223 atoms): 237 to 308 s each on 16 vCPUs (Intel Xeon).", "r²SCAN single point in our DFT code (223 atoms): 5,822 s on 16 vCPUs (Intel Xeon).", "r²SCAN single point in our DFT code (113 atoms): 118 s on 16 vCPUs (Intel Xeon).", "r²SCAN single point in our DFT code (184 atoms): 472 s on 60 vCPUs (Intel Xeon).", "r²SCAN relaxation of the bulk contact, strained and unstrained, in our DFT code, 3 runs (6 atoms): 343 to 662 s each on 4 vCPUs (Intel Xeon)."]}